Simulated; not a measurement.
{"formula": "RbZnBP2O8", "space_group": "P-1", "property": "refractive index and optical absorption", "method": {"name": "r²SCAN by independent particles, moved to HSE06's gap, without excitons, local fields, phonons or spin–orbit coupling", "program": "dft", "known_error": "In our tests on 54 crystals with direct gaps over 1.2 eV, it missed the refractive index measured below the gap by 3% on average, while Abbe numbers were about a quarter too high, and absorption near the edge was often only half the measured."}, "notes": ["The onsets share the error of HSE06's gap. In our tests on 19 crystals other than halides to which it gave over 6 eV, HSE06 missed the measured gap, mostly an edge of absorption, by 0.65 eV on average, and was usually too narrow.", "The remaining notes are on the crystal's structure and ground state.", "The gap in r²SCAN is typically 20 to 30% too narrow, by our tests."], "values": {"refractive_index_at_long_wavelengths": 1.56, "electronic_permittivity": 2.42, "refractive_index_at_589_nm": 1.56, "refractive_index_at_589_nm_by_polarisation": {"at 4° from c": 1.56, "at 17° from a": 1.56, "nearly perpendicular to the ac plane": 1.57}, "birefringence_at_long_wavelengths": 0.011, "birefringence_at_589_nm": 0.011, "abbe_number": 85, "onset_of_direct_absorption_at_1_per_μm_eV": 7.49, "onset_above_band_gap_eV": 0.5, "onset_of_direct_absorption_at_10_per_μm_eV": 8.35, "direct_absorption_at_589_nm_per_μm": 0, "efficiency_of_an_ideal_solar_cell_0.5_μm_thick_by_direct_absorption_percent": 0.0}, "structure": {"cell": {"a": 7.46, "b": 7.632, "c": 7.855, "alpha": 118.78, "beta": 101.7, "gamma": 103.62}, "sites": [["Rb", "2i", 0.229, 0.3367, 0.0852], ["Zn", "2i", 0.3016, 0.7058, 0.7585], ["B", "2i", 0.2016, 0.9251, 0.4314], ["P", "2i", 0.0499, 0.2211, 0.4158], ["P", "2i", 0.465, 0.8877, 0.2234], ["O", "2i", 0.0519, 0.7515, 0.4225], ["O", "2i", 0.0935, 0.818, 0.7797], ["O", "2i", 0.095, 0.0127, 0.3353], ["O", "2i", 0.2379, 0.4206, 0.5201], ["O", "2i", 0.3036, 0.8139, 0.3005], ["O", "2i", 0.3356, 0.0967, 0.6467], ["O", "2i", 0.4118, 0.6993, 0.0009], ["O", "2i", 0.4808, 0.1006, 0.2484]], "relaxed_in": "r²SCAN", "starting_structure": "a measured one from the Crystallography Open Database"}, "ground_state": {"method": "r²SCAN", "program": "dft", "energy_above_hull_meV_per_atom": 0, "magnetic_order": "none"}, "notes_on_the_results": {"notes": ["Every transition is moved up by 1.23 eV, which makes the least direct gap 7.04 eV, as in HSE06. The band gap in HSE06 is 6.99 eV, and without phonons nothing is absorbed between the two.", "The transition across r²SCAN's least direct gap, at Γ, is forbidden or nearly so: its Kane energy 2|p|²/m is under 0.01 eV. The first transition at that point whose mean Kane energy is 1 eV or more lies 1.23 eV higher.", "Direct absorption that is under 1 per μm, but can still matter in a thick piece, begins at the least direct gap of 7.04 eV.", "Some polarisation reaches 1 per μm at 7.20 eV, and at 7.79 eV all of them do, a spread of 0.59 eV. The first polarisation lies nearly perpendicular to the bc plane and the last at 24° from b, 87° apart.", "Up to 14 eV, the mean ε₂, smoothed, has peaks of 0.87 at 9.2 eV and 2.7 at 11.9 eV."]}, "run_times": {"this_property": ["HSE06 single point with band energies (26 atoms, 3×3×3 k-mesh, bands at 8 k-points): 65 s on 16 vCPUs (AMD EPYC).", "r²SCAN single point with independent-particle optics, 2 runs (26 atoms, 4×4×4 k-mesh): 23 s (1 k-point for the optics, 53 empty bands) and 4.8 min (82 empty bands) on 16 vCPUs (AMD EPYC).", "Together these used 99 vCPU-minutes."]}}